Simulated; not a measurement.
{"reaction": "[MoOF(OH)₃(H₂O)]⁻ + H⁺ + e⁻ ⇌ [MoF(OH)₄(H₂O)]⁻", "what": "Reduction of Mo(V) with 1 × fluoride, at a net charge of −1, to Mo(IV), with a proton for each electron", "ligand": {"name": "fluoride", "as_a_neutral_molecule": "HF", "SMILES_without_its_movable_protons,_and_with_its_donors_numbered": "[F-:1]"}, "about": "An equilibrium in water at 25 °C and infinite dilution, of the sort that decides what wet etches, cleans and polishes dissolve and keep in solution. A complex here has one central atom, and is given in its lowest form found, with whatever number of bound waters that has. Ions and ligands are crossed to fill series, so many of these species would really precipitate, polymerise or react further, or form too slowly to be seen, and none of that is considered.", "series": ["Reduction of M(V) with 1 × fluoride, at a net charge of −1, to M(IV), with a proton for each electron", "Reduction of Mo(V) with 1 × L, at a net charge of −1, to Mo(IV), with a proton for each electron", "Reduction of Mo(V) with n × fluoride, at a net charge of −1, to Mo(IV), with a proton for each electron", "Reduction of Mo(V) with 1 × fluoride, at a net charge of q, to Mo(IV), with a proton for each electron"], "method": {"solvent": "There are two models of the water, both inside a continuum. The fuller one gives each solute 12 explicit outer waters, beyond any that are bound to its centre. The other has no outer waters. The continuum has no hydrogen bonds, and hydrates small or highly charged ions too weakly, so without outer waters a reaction that neutralises charge is often too favourable by many powers of ten.", "structures": "The learned potential OrbMol-v2, with a cheap continuum and corrections from DFT, searched the number of bound waters, the donors, the protons' places, the shape and the conformation. The lowest forms were then relaxed in B3LYP-D4 by PySCF, in C-PCM water with SMD's radii, with def2-SVP on H to F, def2-TZVP on heavier atoms (less the main groups' f functions), and diffuse functions on N, chalcogens and halogens. They were ranked by their free energy in ωB97M-V, the main method, less 8 kJ/mol for each bound water, which is our estimate of its gain from outer waters. The lowest was given outer waters, as were any close second and any likely form with one or two more bound waters, which may last only among outer ones. The lowest of those was then taken, by that method and the potential's vibrations, or by DFT's own where those were in doubt. It's used in every method. The model with no outer waters uses the form from which that cluster was begun, which needn't be its own lowest. Except under its clusters, a species is described below as it is with no outer waters.", "outer_waters": "The learned potential searched about 250 arrangements of the outer waters on that form, and B3LYP-D4 relaxed the whole of the likeliest cluster in which the solute keeps its protons and ligands. Its vibrations are from one-sided differences of DFT's forces, less the potential's estimate of their anharmonic error. A solute X has the chemical potential of X(H₂O)₁₂, less that of (H₂O)₁₂ at a twelfth of the liquid's concentration. One minimum so stands for the liquid's many arrangements. Bound waters may come off as it relaxes, which leaves more than 12 outer ones, and those further ones are subtracted at water's own chemical potential. The solute's conformation isn't searched again among the waters, so it may keep an inner hydrogen bond that they would really open. A free ligand, or an ion with only water's ligands, usually has the mean of two or three independent searches. Any CCSD(T) value with outer waters is ωB97M-V's, plus what CCSD(T) changes in the reaction without them, in which each proton is for this counted as H₃O⁺ less H₂O. There is none if a species has another form among the waters.", "free_energies": "All methods share the terms for nuclear motion: a rigid rotor with B3LYP-D4's unscaled harmonic vibrations, from differences of its forces, with Grimme's free-rotor entropy for modes under about 100 cm⁻¹. Small imaginary wavenumbers, which waters' nearly free turns often give, count as real. The terms include the spin's multiplicity and the symmetry number, which for a complex and its clusters is that of its donors on the nearest ideal polyhedron, halved if it's chiral and its ligand isn't. A linear complex has the whole molecule's, if that is larger. Other forms, conformers and orbital degeneracy aren't counted. Solutes are at 1 mol/L, and water is the pure liquid.", "stand_ins": "So it searched again, with a closed-shell element standing in for the centre, for the forms and outer waters of [MoOF(OH)₃(H₂O)]⁻, and for the forms and outer waters of [MoF(OH)₄(H₂O)]⁻. DFT relaxed both results with the real element, and the second was taken if it was clearly lower or a new form.", "energies": "Final energies are single points by PySCF, in the def2-TZVPD basis with density fitting, in SMD's continuum of water at 25 °C, with SMD18's radii for Br and I and at least 2 Å for each metal. Elements past Kr have def2's scalar-relativistic core potentials, and there is no other relativity, no spin–orbit coupling and no counterpoise correction. The second continuum is C-PCM, with 1.2 times the van der Waals radii (1.32 Å for H, and at least 2.4 Å for metals) and no surface tensions. The values in a vacuum are on the same structures. There most ions with two or more negative charges don't bind their last electrons, which only the basis holds in. Open shells are unrestricted. Several fillings of the centre's open shell were tried where its levels lie close.", "water": "With outer waters, a water molecule's chemical potential is the step from (H₂O)₁₂ to (H₂O)₁₃, by the means of about 16 searches of each. Without them, it's that of one molecule in the continuum, at 55.34 mol/L.", "electrons": "The electron is at the standard hydrogen electrode, with H₂ gas at 1 bar calculated in the same method.", "properties": "Charges, spins and Wiberg's bond orders are of ωB97M-V's orbitals in SMD, in intrinsic atomic orbitals that are built on the free atoms' Hartree–Fock orbitals. The frontier levels are that calculation's too, where the lowest empty one is often a diffuse state, and the dipole is about the centre of mass.", "tests": "Of 464 species that were searched again with twice the starts, 13 came out over 14 kJ/mol lower with outer waters, which is 2.5 powers of ten in a constant, and 13 as much higher. The largest fall was 25 kJ/mol. Of 925 searches of outer waters on ions that had several, 1 ended over 25 kJ/mol above their middle one, or the lower of two. Such a stray is left out, but wouldn't be noticed in a complex with a ligand, which nearly always has only one. In 189 reactions with no outer waters, ωB97M-V/def2-QZVPPD was 2.9 kJ/mol from the main method on average (4.2% of their free energies' mean size). In 189 reactions with no outer waters, ωB97M-V by Psi4 was 0.9 kJ/mol from the main method on average (1.3% of their free energies' mean size).", "runs": "The runs below include those on rival forms, whose warnings needn't apply to the forms that are used."}, "results": [{"model": "with 12 outer waters", "equation": "[MoOF(OH)₃(H₂O)]⁻ + H⁺ + e⁻ ⇌ [MoF(OH)₄(H₂O)]⁻", "known_error": "Against 76 potentials that were measured, or follow from measured constants, ωB97M-V's values with 12 outer waters were 0.20 V off on average (34% of their mean size), with a mean error of +0.12. The other methods' average misses were: PBE0-D3(BJ) 0.19, r²SCAN-D4 0.31, CCSD(T) 0.08 (on 12). Between like-charged cases that differ only in the ion or the ligand, the 104 changes were off by 35% of their measured mean size, and 96% of the 83 of 0.2 V or more had the right sign. Within one oxidation state, the 46 changes were off by 14% of their measured mean size, and 100% of the 35 of 0.2 V or more had the right sign. The check of ωB97M-V, whose marks were 0.3 V, 50% and 85%, was passed. For the 6 with this case's charges, the mean error was +0.17, with a standard deviation of 0.39. Too few have this ion or this ligand to give an error for those.", "scatter": "Independent searches of one solute's outer waters scatter by about 6 kJ/mol, which here is a standard deviation of about 0.08 in the value.", "standard potential against the hydrogen electrode, in V": {"ωB97M-V": -0.3, "PBE0-D3(BJ)": -0.35, "r²SCAN-D4": -0.64}, "agreement": "The 3 methods agree in sign, and span 0.34, or 113% of ωB97M-V's value. They share the structures and the model of the water, whose errors aren't in that spread."}, {"model": "with no outer waters", "equation": "[MoOF(OH)₃(H₂O)]⁻ + H⁺ + e⁻ ⇌ [MoF(OH)₄(H₂O)]⁻", "known_error": "Against 76 potentials that were measured, or follow from measured constants, ωB97M-V's values with no outer waters were 0.47 V off on average (83% of their mean size), with a mean error of +0.43. The other methods' average misses were: PBE0-D3(BJ) 0.36, r²SCAN-D4 0.27, LC-ωPBE-D3(BJ) 0.44, CCSD(T) 0.29 (on 12). Between like-charged cases that differ only in the ion or the ligand, the 104 changes were off by 29% of their measured mean size, and 99% of the 83 of 0.2 V or more had the right sign. Within one oxidation state, the 46 changes were off by 18% of their measured mean size, and 100% of the 35 of 0.2 V or more had the right sign. The check of ωB97M-V, whose marks were 0.3 V, 50% and 85%, was missed. For the 6 with this case's charges, the mean error was +0.29, with a standard deviation of 0.45. Too few have this ion or this ligand to give an error for those.", "standard potential against the hydrogen electrode, in V": {"ωB97M-V": -0.48, "PBE0-D3(BJ)": -0.59, "r²SCAN-D4": -0.85, "LC-ωPBE-D3(BJ)": -0.42}, "agreement": "The 4 methods agree in sign, and span 0.43, or 90% of ωB97M-V's value. They share the structures and the model of the water, whose errors aren't in that spread.", "in_another_continuum": {"ωB97M-V in C-PCM": -0.5}}], "change_per_unit_of_pH_V": -0.059, "free_energy's_parts_kJ_per_mol, with H₂ as the reductant": {"ωB97M-V energy in a vacuum": 51.5, "ωB97M-V SMD solvation": -33.1, "B3LYP-D4 nuclear motion, with spin and symmetry": 27.6, "total with no outer waters": 46.0, "ωB97M-V change to the model with outer waters": -16.6, "total with 12 outer waters": 29.4}, "species": [{"species": "[MoOF(OH)₃(H₂O)]⁻", "spin": "doublet", "spins_tried": ["doublet"], "ωB97M-V_⟨S²⟩": 0.755, "coordination_number": 6, "shape": "distorted octahedral", "opposite_each_other": ["F and OH", "H₂O and O", "OH and OH"], "bonds_to_the_centre": [{"donor": "F", "B3LYP-D4_lengths_Å": [1.983], "ωB97M-V_bond_orders": [0.5]}, {"donor": "O", "B3LYP-D4_lengths_Å": [1.698], "ωB97M-V_bond_orders": [1.78]}, {"donor": "OH", "B3LYP-D4_lengths_Å": [1.971, 1.983, 1.985], "ωB97M-V_bond_orders": [0.67, 0.64, 0.64]}, {"donor": "H₂O", "B3LYP-D4_lengths_Å": [2.629], "ωB97M-V_bond_orders": [0.1]}], "ωB97M-V_charges_e": {"Mo": 1.82, "F": -0.65, "OH, on average": -0.53, "O": -0.65, "H₂O": 0.06}, "ωB97M-V_spin_on_the_centre": 0.97, "most_positive_proton": {"on": "O", "ωB97M-V_charge_e": 0.416, "B3LYP-D4_bond_length_Å": 0.97}, "ωB97M-V_levels_eV": {"highest filled": -8.327, "lowest empty": 0.73}, "ωB97M-V_dipole_D": 9.54, "ωB97M-V_SMD_solvation_energy_kJ_per_mol": -327.6, "B3LYP-D4_zero_point_energy_kJ_per_mol": 177.5, "symmetry_number": 1, "searched": {"relaxations by the learned potential": 264, "constitutions ranked by DFT": 12, "forms that DFT began to relax": 15}, "other_forms": [{"form": "[MoOF(OH)₃]⁻", "spin": "doublet", "shape": "square pyramidal", "donors": {"F": 1, "OH": 3, "O": 1}, "free_energy_above_it_with_no_outer_waters_kJ_per_mol": {"ωB97M-V": -15.4, "PBE0-D3(BJ)": -21.0, "r²SCAN-D4": -15.8, "LC-ωPBE-D3(BJ)": -18.9}}], "B3LYP-D4_harmonic_wavenumbers_cm⁻¹": "17i 101 129 138 151 216 222 236 249 265 283 298 315 343 353 419 482 526 531 583 721 753 899 949 1573 3763 3772 3772 3781 3843", "B3LYP-D4_atoms_Å": "Mo 0.000 0.000 0.000; F 1.880 0.521 0.352; O -1.680 -0.975 0.333; O -0.388 1.037 -1.287; O -0.450 1.033 1.632; O 0.780 -1.604 -0.870; O 0.744 -1.552 1.987; H -1.806 -1.798 -0.164; H -1.344 0.857 1.966; H 0.169 -2.325 -1.087; H 0.034 -1.649 2.640; H 0.876 -2.446 1.634", "forms_compared_with_outer_waters": {"about": "Each is from its own search, and as DFT left it. Their free energies are by ωB97M-V and B3LYP-D4's vibrations, since the learned potential's were in doubt here.", "forms": [{"form": "[MoOF(OH)₃(H₂O)]⁻", "spin": "doublet", "shape": "octahedral", "donors": {"F": 1, "OH": 3, "O": 1, "H₂O": 1}, "free_energy_kJ_per_mol": 0}, {"form": "[MoOF(OH)₃]⁻", "spin": "doublet", "shape": "trigonal bipyramidal", "donors": {"F": 1, "OH": 3, "O": 1}, "free_energy_kJ_per_mol": 9}]}, "its_clusters_with_outer_waters": [{"hydrogen_bonds_given_to_the_outer_waters": 5, "hydrogen_bonds_taken_from_them": 5, "ωB97M-V_charge_on_them_e": -0.13, "B3LYP-D4_bonds_to_the_centre_Å": {"F": [2.002], "O": [1.696], "OH": [1.982, 1.998, 2.003], "H₂O": [2.38]}, "ωB97M-V_chemical_potential_less_that_with_no_outer_waters_kJ_per_mol": -3.7}], "the_first_cluster's_B3LYP-D4_atoms_Å": "Mo 0.000 0.000 0.000; F 1.954 0.429 0.067; O -1.742 -0.846 0.509; O -0.477 1.004 -1.280; O -0.161 1.217 1.557; O 0.515 -1.660 -0.986; O 0.742 -1.433 1.749; H -1.812 -1.780 0.222; H -1.047 1.342 1.958; H -0.153 -2.370 -0.957; H 0.569 -1.232 2.693; H 0.706 -2.408 1.658; O 0.252 -0.893 4.438; H -0.688 -0.948 4.155; H 0.492 0.067 4.374; O -4.530 2.375 1.311; H -5.422 2.195 1.645; H -4.358 1.668 0.636; O 3.831 -1.103 1.394; H 3.152 -0.509 1.010; H 3.505 -1.313 2.296; O -2.261 -0.990 3.170; H -2.073 -0.995 2.191; H -2.971 -1.634 3.309; O -1.489 -3.588 -0.133; H -0.726 -3.970 0.360; H -1.802 -4.283 -0.731; O -3.880 0.450 -0.498; H -4.569 -0.220 -0.613; H -3.098 -0.043 -0.127; O 2.743 -3.068 -0.349; H 1.980 -2.508 -0.655; H 3.223 -2.477 0.274; O -1.123 3.229 4.850; H -1.411 3.014 5.750; H -1.727 2.716 4.256; O -2.529 1.737 3.068; H -3.292 1.981 2.490; H -2.601 0.769 3.228; O 0.829 -4.174 1.222; H 1.101 -4.845 1.866; H 1.631 -3.958 0.677; O 3.006 -1.749 4.054; H 2.054 -1.588 4.212; H 3.125 -2.696 4.224; O 1.038 1.675 3.939; H 0.713 1.544 3.010; H 0.368 2.275 4.337"}, {"species": "[MoF(OH)₄(H₂O)]⁻", "spin": "triplet", "spins_tried": ["triplet", "singlet"], "ωB97M-V_⟨S²⟩": 2.009, "coordination_number": 6, "shape": "distorted octahedral", "opposite_each_other": ["F and OH", "H₂O and OH", "OH and OH"], "bonds_to_the_centre": [{"donor": "F", "B3LYP-D4_lengths_Å": [2.05], "ωB97M-V_bond_orders": [0.43]}, {"donor": "OH", "B3LYP-D4_lengths_Å": [1.929, 1.976, 1.977, 2.052], "ωB97M-V_bond_orders": [0.82, 0.7, 0.7, 0.55]}, {"donor": "H₂O", "B3LYP-D4_lengths_Å": [2.337], "ωB97M-V_bond_orders": [0.21]}], "ωB97M-V_charges_e": {"Mo": 1.71, "F": -0.72, "H₂O": 0.13, "OH, on average": -0.53}, "ωB97M-V_spin_on_the_centre": 1.86, "most_positive_proton": {"on": "O", "ωB97M-V_charge_e": 0.428, "B3LYP-D4_bond_length_Å": 0.971}, "ωB97M-V_levels_eV": {"highest filled": -7.557, "lowest empty": 0.728}, "ωB97M-V_dipole_D": 11.29, "ωB97M-V_SMD_solvation_energy_kJ_per_mol": -360.7, "B3LYP-D4_zero_point_energy_kJ_per_mol": 204.0, "symmetry_number": 1, "searched": {"relaxations by the learned potential": 528, "constitutions ranked by DFT": 25, "forms that DFT began to relax": 25}, "other_forms": [{"form": "[MoF(OH)₄]⁻", "spin": "triplet", "shape": "trigonal bipyramidal", "donors": {"F": 1, "OH": 4}, "free_energy_above_it_with_no_outer_waters_kJ_per_mol": {"ωB97M-V": -11.8, "PBE0-D3(BJ)": -18.4, "r²SCAN-D4": -11.9, "LC-ωPBE-D3(BJ)": -15.1}}, {"form": "[MoOF(OH)₂(H₂O)]⁻", "spin": "singlet", "shape": "trigonal bipyramidal", "donors": {"F": 1, "O": 1, "OH": 2, "H₂O": 1}, "free_energy_above_it_with_no_outer_waters_kJ_per_mol": {"ωB97M-V": 20.1, "PBE0-D3(BJ)": 31.9, "r²SCAN-D4": 49.0, "LC-ωPBE-D3(BJ)": 38.3}}], "B3LYP-D4_harmonic_wavenumbers_cm⁻¹": "74 94 150 155 157 184 201 208 213 215 238 262 366 407 411 436 438 485 520 556 586 618 699 733 736 771 1559 3741 3749 3756 3758 3794 3831", "B3LYP-D4_atoms_Å": "Mo 0.000 0.000 0.000; F -0.983 1.728 -0.499; O 1.896 0.813 -1.097; O 0.941 0.996 1.424; O -1.591 -0.633 0.887; O -0.252 -0.635 -1.855; O 0.953 -1.742 0.517; H 2.671 0.936 -0.524; H 2.195 0.264 -1.840; H 1.572 0.455 1.926; H -1.497 -1.513 1.291; H 0.138 -1.508 -2.019; H 1.899 -1.737 0.311", "forms_compared_with_outer_waters": {"about": "Each is from its own search, and as DFT left it. Their free energies are by ωB97M-V and the learned potential's vibrations, and are unsure by about 10 kJ/mol. ", "forms": [{"form": "[MoF(OH)₄(H₂O)]⁻", "spin": "triplet", "shape": "octahedral", "donors": {"F": 1, "H₂O": 1, "OH": 4}, "free_energy_kJ_per_mol": 0}, {"form": "[MoF(OH)₄]⁻", "spin": "triplet", "shape": "trigonal bipyramidal", "donors": {"F": 1, "OH": 4}, "free_energy_kJ_per_mol": 10}]}, "its_clusters_with_outer_waters": [{"hydrogen_bonds_given_to_the_outer_waters": 5, "hydrogen_bonds_taken_from_them": 7, "ωB97M-V_charge_on_them_e": -0.3, "B3LYP-D4_bonds_to_the_centre_Å": {"F": [2.059], "OH": [1.928, 1.959, 2.005, 2.072], "H₂O": [2.28]}, "ωB97M-V_chemical_potential_less_that_with_no_outer_waters_kJ_per_mol": -20.3}], "the_first_cluster's_B3LYP-D4_atoms_Å": "Mo 0.000 0.000 0.000; F -1.265 1.246 -1.042; O 1.825 0.834 -1.083; O 0.503 1.563 1.151; O -1.524 -0.672 0.972; O 0.042 -1.180 -1.564; O 1.287 -1.245 1.043; H 1.923 1.792 -0.980; H 1.941 0.651 -2.056; H 1.232 1.359 1.775; H -1.308 -1.366 1.634; H 0.760 -1.851 -1.548; H 1.790 -1.821 0.436; O -1.452 2.998 2.379; H -0.730 2.477 1.939; H -1.511 3.816 1.864; O 1.055 4.039 0.151; H 2.019 4.110 0.091; H 0.886 3.141 0.544; O 4.031 -1.398 -2.892; H 4.739 -0.941 -2.412; H 3.447 -0.678 -3.230; O 1.833 3.156 -4.053; H 1.110 3.223 -3.378; H 2.551 3.709 -3.709; O 2.207 0.472 -3.725; H 2.184 1.438 -3.934; H 1.318 0.125 -3.997; O 2.597 0.354 2.701; H 3.460 0.582 2.325; H 2.217 -0.334 2.080; O -0.329 -0.420 -4.133; H -0.804 0.438 -4.182; H -0.311 -0.679 -3.175; O -0.295 -2.544 2.725; H 0.400 -2.157 2.115; H -0.419 -3.456 2.422; O -1.553 2.115 -4.475; H -1.119 2.741 -3.866; H -1.312 2.426 -5.361; O -0.202 3.345 -2.214; H 0.266 3.757 -1.451; H -0.590 2.527 -1.813; O 2.356 -2.731 -1.189; H 3.012 -2.298 -1.793; H 2.463 -3.685 -1.322; O -3.454 1.093 1.860; H -2.833 0.409 1.519; H -2.853 1.841 2.069"}], "run_times": ["a search by a learned potential (OrbMol-v2, with a cheap continuum), with single points and forces by B3LYP-D4 in C-PCM water in PySCF, 3 runs (12 to 13 atoms): 143 to 217 s each on 8 vCPUs (AMD EPYC, Intel Xeon).", "relaxation of the likeliest forms by B3LYP-D4 in C-PCM water, in PySCF, 7 runs (10 to 13 atoms): 91 to 426 s each on 8 vCPUs (AMD EPYC, Intel Xeon).", "a search by a learned potential (OrbMol-v2, with a cheap continuum and a closed-shell stand-in for the centre), with single points and forces by B3LYP-D4 in C-PCM water in PySCF, 3 runs (12 to 13 atoms): 110 to 228 s each on 8 vCPUs (AMD EPYC, Intel Xeon).", "a search by a learned potential (OrbMol-v2, with a cheap continuum), with single points by B3LYP-D4 in C-PCM water in PySCF (3 atoms): 18 s on 8 vCPUs (AMD EPYC).", "relaxation of the likeliest forms by B3LYP-D4 in C-PCM water, in PySCF (3 atoms): 17 s on 4 vCPUs (AMD EPYC).", "vibrations by B3LYP-D4 in C-PCM water, in PySCF, 6 runs (2 to 10 atoms): 5 to 296 s each on 4 vCPUs (AMD EPYC, Intel Xeon).", "def2-TZVPD single points in PySCF, in four functionals in SMD water, and in ωB97M-V also in C-PCM and a vacuum, 17 runs (2 to 13 atoms): 5 to 414 s each on 4 vCPUs (AMD EPYC, Intel Xeon).", "vibrations by B3LYP-D4 in C-PCM water, in PySCF, 2 runs (12 to 13 atoms): 117 to 186 s each on 16 vCPUs (AMD EPYC).", "a search of outer waters by a learned potential (OrbMol-v2, with a cheap continuum), 4 runs (45 to 49 atoms): 512 to 1,107 s each on 32 vCPUs (AMD EPYC, Intel Xeon).", "relaxation with outer waters by B3LYP-D4 in C-PCM water, in PySCF, 8 runs (45 to 49 atoms): 735 to 1,951 s each on 16 vCPUs (AMD EPYC, Intel Xeon).", "a search of outer waters by a learned potential (OrbMol-v2, with a cheap continuum), with a closed-shell stand-in for the centre, 4 runs (45 to 49 atoms): 624 to 1,193 s each on 32 vCPUs (AMD EPYC, Intel Xeon).", "def2-TZVPD single points in PySCF, in three functionals in SMD water, 4 runs (45 to 49 atoms): 976 to 1,280 s each on 16 vCPUs (AMD EPYC).", "vibrations with outer waters by B3LYP-D4 in C-PCM water, in PySCF, 7 runs (45 to 49 atoms): 1,291 to 3,273 s each on 32 vCPUs (AMD EPYC, Intel Xeon).", "relaxation by B3LYP-D4 in C-PCM water, in PySCF (2 atoms): 17 s on 4 vCPUs (AMD EPYC)."]}